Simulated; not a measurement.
{"formula": "CeLuO3", "space_group": "Pnma", "property": "magnetic ordering temperature, exchange couplings and magnons", "method": {"name": "r²SCAN+U (U = 1 eV on Ce) fit to collinear orders' energies, with a classical Monte Carlo", "program": "The DFT code and UppASD 6.0.2", "known_error": "Our tests had too few crystals with such spins to give its error."}, "notes": ["These values belong to the calculated collinear order, which may well not be the real one, and another order would have others.", "The couplings are from the energies of collinear orders, with the relaxed crystal held. 15 runs were made, in cells of up to 40 atoms. The k-meshes have 16 to 36 points.", "The Curie–Weiss temperature is much rougher than an ordering temperature, and can have the wrong sign where couplings compete.", "With the same couplings, quantum spins S would have mean-field and Curie–Weiss temperatures (S + 1)/S times as large as these classical ones.", "With a U the couplings and magnons may still be too strong. Classical spins order too low, which can hide that in the temperature.", "The remaining notes are on the crystal's structure and ground state.", "In our tests on UO₂, CeO₂ and CeF₃, the gap in r²SCAN+U was about 1 to 3 eV too narrow (against the measured gaps in Chen and Kaltsoyannis, J. Phys. Chem. C 126, 11426, 2022; Lukens et al., Chemical Science, 2023; and Itoh et al., Journal of Luminescence, 2009).", "r²SCAN+U can choose the wrong magnetic order, or give one to a crystal that really has none."], "caution": "The crystal's structure or ground state is in some doubt; see the notes after the results.", "values": {"curie_temperature_K": null}, "structure": {"cell": {"a": 5.998, "b": 8.332, "c": 5.778}, "sites": [["Ce", "4c", 0.0478, 0.25, 0.4866], ["Lu", "4a", 0, 0, 0], ["O", "4c", 0.4456, 0.25, 0.6244], ["O", "8d", 0.1929, 0.5649, 0.6901]], "relaxed_in": "r²SCAN+U (U = 1 eV on Ce)", "starting_structure": "a calculated one from the Materials Project"}, "ground_state": {"method": "r²SCAN+U", "program": "dft", "energy_above_hull_meV_per_atom": 11, "magnetic_order": "ferromagnetic", "kind_of_order_is_decided_in_this_method": false}, "notes_on_the_results": {"notes": ["Because of the f moments of Ce, none of the figures below is given as a value.", "They are fitted to E = −Σ J e·e over pairs of unit vectors, so a positive J favours parallel spins. There are 7 couplings, out to 6.2 Å, which take in those of longer bonds. Of the couplings, 1 is too small to tell from none, and taken as none. The fit misses the energies by 0.00 meV per spin, where those energies span 0.70 meV per spin. The spins are Ce 1.0 μB, by the orders' net moments. Spin–orbit coupling is left out, and the functional describes the f moments of Ce badly, so what follows may be far from the truth.", "The chief couplings in meV, each with the first atom's number of such neighbours: Ce–Ce +0.21 (2 at 4.06 Å), +0.03 (2 at 4.21 Å), +0.12 (2 at 4.27 Å), +0.01 (2 at 5.78 Å), +0.01 (2 at 6.00 Å), +0.01 (4 at 6.20 Å).", "All of one atom's couplings add up to: Ce +0.79 meV.", "In the model this order is stable against every small turn, so no spiral, canting or other order lies lower.", "In a classical Monte Carlo (UppASD) it orders at 2.0 K, against 3.0 K in mean field. The Curie–Weiss temperature is +3.0 K for these classical spins.", "Magnons, by UppASD's linear spin-wave theory without anisotropy: their band is 2.8 meV wide, and the stiffness D of ħω = Dq² is 4.0 meV Å², the geometric mean of three principal values that run from 1.5 to 6.7. That is an exchange stiffness A of 0.02 pJ/m.", "The remaining notes are on the crystal's structure and ground state.", "The magnetic order is undecided, since the lowest states are too close to rank with confidence.", "The gap depends on the order: in r²SCAN+U and on the same k-points, another state, with opposed spins and no net moment, has a gap that is 0.12 eV wider."]}, "run_times": {"this_property": ["r²SCAN+U single point, 4 runs (20 atoms, 36 k-points, spin-polarised): 1.7 to 3.0 min each on 4 vCPUs (Intel Xeon), summing to 9.5 min.", "r²SCAN+U single point, 11 runs (40 atoms, spin-polarised): from 44 s to 2.1 min (both of those: 16 k-points) on 16 vCPUs (Intel Xeon), summing to 17 min.", "UppASD, classical Heisenberg Monte Carlo temperature scan with the model's ground state and spin waves (4 spins and 28 couplings per cell, supercells of some thousands of spins): 18 s on 16 vCPUs (Intel Xeon).", "Together these used 5.3 vCPU-hours."]}}